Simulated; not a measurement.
{"formula": "La2Ag3Zn2", "space_group": "Cmcm", "property": "plasma frequency and Fermi velocity", "method": {"name": "r²SCAN", "program": "The DFT code and BoltzTraP2 26.3.1", "known_error": "In our tests on 28 metals, its plasma frequencies missed the measured ones by 13% in the median and were mostly too high, most of all in the magnets Fe and FeSn, at 1.7 and 2.6 times the measured."}, "notes": ["BoltzTraP2 interpolated the bands from 808 irreducible k-points. The sums over the Fermi surface are at 300 K, without spin–orbit coupling. The plasma frequency is Drude's, unscreened. All electrons are taken to have one mean free path λ, which isn't calculated. Correlations that make electrons heavier are left out."], "values": {"plasma_frequency_eV": 2.92, "rms_fermi_velocity_1e5_m_per_s": 3.23, "resistivity_times_mean_free_path_1e-16_ohm_m2": 20.3, "lowest_plasma_frequency_eV": 2.31, "highest_plasma_frequency_eV": 3.53, "resistivity_times_mean_free_path_along_best_axis_1e-16_ohm_m2": 14.8, "resistivity_times_mean_free_path_along_worst_axis_1e-16_ohm_m2": 29.3}, "structure": {"cell": {"a": 4.423, "b": 19.833, "c": 7.359}, "sites": [["La", "4c", 0, 0.0619, 0.25], ["La", "4c", 0, 0.837, 0.25], ["Ag", "4c", 0, 0.2238, 0.25], ["Ag", "8f", 0, 0.4362, 0.0642], ["Zn", "8f", 0, 0.3103, 0.5663]], "relaxed_in": "r²SCAN", "starting_structure": "a calculated one from the Alexandria database"}, "ground_state": {"method": "r²SCAN", "program": "dft", "energy_above_hull_meV_per_atom": 52, "magnetic_order": "none"}, "notes_on_the_results": {"notes": ["The plasma frequency is 3.53 eV along a, 2.80 along c and 2.31 along b, with a root mean square of 2.92. On their own k-mesh, these sums have 0.72 states per eV and atom at the Fermi level.", "The resistivity times λ is 14.8 × 10⁻¹⁶ Ω m² along a, 21.7 along c and 29.3 along b, with a harmonic mean of 20.3."]}, "run_times": {"this_property": ["r²SCAN single point with band energies, 7 runs (14 atoms, 162 k-points): from 20 s (bands at 136 k-points) to 87 s (bands at 808 k-points) on 16 vCPUs, summing to 4.8 min.", "BoltzTraP2, band interpolation and Boltzmann transport, 4 runs (14 atoms, 10 bands): from 2 s (51 irreducible k-points) to 7 s (808 irreducible k-points) on 4 vCPUs (AMD EPYC), summing to 14 s.", "Together these used 78 vCPU-minutes."]}}